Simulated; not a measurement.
{"formula": "K2Sn3Br8", "space_group": "C2/m", "property": "Mössbauer parameters", "of": {"nucleus": "119Sn"}, "method": {"name": "r²SCAN+rVV10", "program": "dft", "known_error": "In our tests its isomer shifts missed 27 measured ones by 0.12 mm/s on average, and its splittings were typically a quarter off, and too large for tin(II)."}, "notes": ["The parameters are for atoms at rest. Velocities are for the γ ray of 23.87 keV. The splitting has the sign of eQVzz, for the excited level's tabulated quadrupole moment Q of −132 mb (Stone, IAEA, INDC(NDS)-0833, 2021). A site's number counts its element's sites in the structure's order.", "The isomer shift is against CaSnO₃ or SnO₂, from the density at the nucleus by a straight line that is fitted to the measured shifts of 27 sites. How well it ranks similar crystals hasn't been tested.", "Spin–orbit coupling is left out, which can move the gradients at and beside Sn. In our tests it moved some heavy elements' by next to nothing, and Bi's in Bi₂Se₃ by over half.", "Where the asymmetry is near 1, the signs and Vzz's axis say little.", "The remaining notes are on the crystal's structure and ground state.", "The gap of a halide in r²SCAN+rVV10 is typically 25 to 35% too narrow, by our tests."], "structure": {"cell": {"a": 15.934, "b": 8.491, "c": 7.492, "beta": 107.89}, "sites": [["K", "4i", 0.2613, 0, 0.8291], ["Sn", "2a", 0, 0, 0], ["Sn", "4h", 0, 0.255, 0.5], ["Br", "4i", 0.1209, 0, 0.3956], ["Br", "4i", 0.3884, 0, 0.5612], ["Br", "8j", 0.1121, 0.242, 0.8978]], "relaxed_in": "r²SCAN+rVV10", "starting_structure": "a calculated one from the Open Quantum Materials Database"}, "values": {"sites": {"Sn1": {"isomer_shift_mm_per_s": 4.27, "quadrupole_splitting_mm_per_s": -0.18, "Vzz_1e21_V_per_m2": 2.06, "asymmetry": 0.54, "Vzz_axis": "towards a neighbouring Br"}, "Sn2": {"isomer_shift_mm_per_s": 4.21, "quadrupole_splitting_mm_per_s": -0.16, "Vzz_1e21_V_per_m2": 1.72, "asymmetry": 0.92, "Vzz_axis": "at 48° to its shortest bond (to Br)"}}, "mean_isomer_shift_mm_per_s": 4.23}, "ground_state": {"method": "r²SCAN+rVV10", "program": "dft", "energy_above_hull_meV_per_atom": 57, "magnetic_order": "none"}, "notes_on_the_results": {"notes": ["By Löwdin's projections, Sn1's valence shell holds 1.97 s and 1.42 p electrons, of which the p orbital along the axis of Vzz holds 0.46 electrons, and the two across it 0.48 each on average; Sn2's valence shell holds 1.96 s and 1.44 p electrons, of which the p orbital along the axis of Vzz holds 0.47 electrons, and the two across it 0.49 each on average. These counts move charge from anions to cations, so they compare only between sites with like neighbours, and to about 0.03 electron. In our tests an imbalance of under 0.2 electron followed the gradient poorly. In a few test crystals an s electron was worth about +3.6 mm/s of shift, and a p electron −0.4."]}, "run_times": {"this_property": ["r²SCAN+rVV10 single point with electric field gradients (13 atoms, 84 k-points): 11 s on 16 vCPUs (Intel Xeon).", "r²SCAN+rVV10 single point (13 atoms, 84 k-points): 9 s on 16 vCPUs (AMD EPYC).", "Together these used 5.3 vCPU-minutes."]}}